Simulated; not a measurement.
{"formula": "RhBO3", "space_group": "R-3c", "property": "phonon spectrum", "method": {"name": "harmonic phonons by finite displacements in r²SCAN", "program": "The DFT code for the forces and phonopy 4.13 for the interpolation, with our own scripts for the force constants and sums", "known_error": "In our tests of r²SCAN on insulators without moments, the highest optical frequency at Γ, without any longitudinal shift, was typically 1.3% from the measured one (91 crystals) and the entropy at 298 K 1.2% (62), with nine in ten within about 6 and 4%, but one soft polar mode was 30% too low."}, "notes": ["The force constants are from frozen waves at 4 distinct wavevectors, on a superlattice that is at least 9 Å across.", "The LO–TO splitting is from Born charges and ε∞ found by perturbation theory with r²SCAN.", "The optical frequencies at Γ are without the shift of the longitudinal modes.", "On a superlattice under 10 Å across the displacements may be off by 5% or more, since it has few of the long waves on which they rest.", "The sums over the modes are given whether or not the crystal survives to each temperature, and leave out anharmonicity and thermal expansion.", "An instability between the calculated wavevectors could be missed, as could a weak one to a uniform strain.", "The Debye temperature is that of a Debye spectrum with the same mean frequency, and can lie far from the usual one, which rests on the sound waves.", "The dispersion's lines are in the reciprocal axes of the conventional cell, and run from Γ up to the wave that doubles the primitive cell. A point with * is interpolated, which is least sure for the lowest branches, and can make a real mode imaginary. At ζ = 0 the longitudinal modes have their shift for that direction. On a superlattice under 10 Å across, a low mode with * can be off by half or more, as one was in our test of HfVGe.", "Wavevectors q are in the reciprocal axes of the conventional cell.", "The remaining notes are on the crystal's structure and ground state.", "In our tests on compounds of Rh, Ir, Pd, Pt or Au with oxygen or a halogen, the gap in r²SCAN was typically 30 to 50% narrower than HSE06's, which may itself be too wide."], "values": {"has_imaginary_modes": false, "highest_frequency_cm-1": 1347, "optical_frequencies_at_gamma_cm-1": [271, 271, 281, 281, 289, 296, 306, 306, 348, 465, 465, 488, 503, 522, 522, 694, 694, 697, 697, 714, 716, 943, 981, 1250, 1250, 1299, 1299], "highest_longitudinal_frequency_at_gamma_cm-1": 1330, "frequencies_at_zone_boundary_cm-1": {"q = (0, 0, 3/2)": [163, 163, 163, 163, 206, 206, 321, 321, 321, 321, 329, 329, 488, 488, 488, 488, 496, 496, 695, 695, 695, 695, 735, 735, 960, 960, 1271, 1271, 1271, 1271], "q = (0, 1/2, 1)": [167, 168, 206, 211, 214, 249, 262, 293, 307, 319, 363, 387, 432, 436, 453, 493, 494, 506, 687, 688, 706, 712, 724, 731, 959, 985, 1262, 1270, 1289, 1347], "q = (1/2, 0, 1/2)": [167, 167, 204, 204, 247, 247, 267, 267, 318, 318, 357, 357, 442, 442, 466, 466, 515, 515, 697, 697, 704, 704, 718, 718, 969, 969, 1275, 1275, 1295, 1295]}, "dispersion_cm-1": {"(ζ, 0, 0)": {"ζ = 0": [0, 0, 0, 271, 271, 281, 281, 289, 296, 306, 306, 348, 465, 465, 488, 503, 522, 532, 694, 694, 697, 710, 714, 716, 943, 981, 1250, 1299, 1299, 1330], "ζ = 3/4*": [126, 127, 194, 215, 242, 244, 280, 285, 299, 336, 343, 358, 460, 462, 473, 491, 499, 514, 687, 690, 704, 710, 722, 726, 960, 970, 1271, 1278, 1287, 1295], "ζ = 3/2": [167, 168, 206, 211, 214, 249, 262, 293, 307, 319, 363, 387, 432, 436, 453, 493, 494, 506, 687, 688, 706, 712, 724, 731, 959, 985, 1262, 1270, 1289, 1347]}, "(ζ, ζ, 0)": {"ζ = 0": [0, 0, 0, 271, 271, 281, 281, 289, 296, 306, 306, 348, 465, 465, 488, 503, 522, 532, 694, 694, 697, 710, 714, 716, 943, 981, 1250, 1299, 1299, 1330], "ζ = 1/3*": [164, 189, 196, 202, 241, 262, 264, 270, 302, 338, 351, 365, 443, 448, 453, 462, 506, 509, 693, 697, 704, 708, 720, 721, 972, 973, 1269, 1274, 1305, 1309], "ζ = 1/2": [167, 168, 206, 211, 214, 249, 262, 293, 307, 319, 363, 387, 432, 436, 453, 493, 494, 506, 687, 688, 706, 712, 724, 731, 959, 985, 1262, 1270, 1289, 1347]}, "(0, 0, ζ)": {"ζ = 0": [0, 0, 0, 271, 271, 281, 281, 296, 302, 306, 306, 348, 465, 465, 498, 503, 522, 522, 694, 694, 697, 697, 714, 752, 943, 981, 1250, 1250, 1299, 1299], "ζ = 3/4*": [82, 82, 111, 235, 235, 271, 290, 290, 311, 326, 326, 343, 470, 470, 496, 500, 512, 512, 692, 692, 698, 698, 721, 747, 948, 975, 1255, 1255, 1290, 1290], "ζ = 3/2": [163, 163, 163, 163, 206, 206, 321, 321, 321, 321, 329, 329, 488, 488, 488, 488, 496, 496, 695, 695, 695, 695, 735, 735, 960, 960, 1271, 1271, 1271, 1271]}}, "density_of_states": {"bin_width_cm-1": 100, "percent_of_modes": [1, 8, 19, 12, 14, 6, 7, 13, 0, 7, 0, 0, 10, 3]}, "mean_frequency_cm-1": 576, "mean_frequency_by_element_cm-1": {"Rh": 262, "B": 893, "O": 574}, "debye_temperature_of_the_mean_frequency_K": 1104, "widest_gap_cm-1": 265, "branch_groups": [{"branches": 12, "range_cm-1": [0, 387], "kinetic_energy_percent": {"O": 52, "Rh": 43}}, {"branches": 6, "range_cm-1": [432, 532], "kinetic_energy_percent": {"O": 66, "B": 23, "Rh": 11}}, {"branches": 6, "range_cm-1": [686, 752], "kinetic_energy_percent": {"O": 77, "B": 21}}, {"branches": 2, "range_cm-1": [943, 985], "kinetic_energy_percent": {"O": 99}}, {"branches": 4, "range_cm-1": [1250, 1347], "kinetic_energy_percent": {"B": 71, "O": 29}}], "zero_point_energy_meV_per_atom": 107.0, "vibrational_free_energy_meV_per_atom": {"50 K": 107, "100 K": 107, "200 K": 102, "298 K": 93, "600 K": 36, "1000 K": -90}, "vibrational_entropy_J_per_K_mol_atoms": {"50 K": 0.3, "100 K": 1.8, "200 K": 6.7, "298 K": 11.7, "600 K": 24.2, "1000 K": 35.5}, "isochoric_heat_capacity_J_per_K_mol_atoms": {"50 K": 0.8, "100 K": 4.1, "200 K": 10.4, "298 K": 14.7, "600 K": 20.7, "1000 K": 23.2}, "isochoric_specific_heat_at_298_K_J_per_g_K": 0.453, "mean_on_site_force_constant_N_per_m": {"Rh": 516, "B": 606, "O": 393}, "rms_displacement_along_one_axis_at_298_K_Å": {"Rh": 0.045, "B": 0.06, "O": 0.065}, "rms_displacement_along_one_axis_at_0_K_Å": {"Rh": 0.028, "B": 0.049, "O": 0.05}, "rms_displacement_by_axis_at_298_K_Å": {"Rh": {"c": 0.049, "perpendicular to c": 0.043}, "B": {"c": 0.067, "perpendicular to c": 0.056}, "O": {"c": 0.076, "perpendicular to c": 0.059}}}, "structure": {"cell": {"a": 4.651, "c": 14.433}, "sites": [["Rh", "6b", 0, 0, 0], ["B", "6a", 0, 0, 0.25], ["O", "18e", 0.295, 0, 0.25]], "relaxed_in": "r²SCAN", "starting_structure": "a calculated one from the Materials Cloud three-dimensional crystals database, as copied in the data set Massive Atomic Diversity"}, "ground_state": {"method": "r²SCAN", "program": "dft", "energy_above_hull_meV_per_atom": 0, "magnetic_order": "none"}, "notes_on_the_results": {"notes": ["The zone's boundary is listed only where a wave doubles the cell. The softest mode there has 62% of its kinetic energy on Rh and 31% on O, and moves the atoms mostly perpendicular to c."]}, "run_times": {"this_property": ["r²SCAN single point (10 atoms, 400 k-points): 13 s on 4 vCPUs (Intel Xeon).", "r²SCAN single point, 30 runs: from 9 s (10 atoms, 400 k-points) to 39 s (20 atoms, 200 k-points) on 16 vCPUs, summing to 7.6 min.", "r²SCAN DFPT permittivity and Born charges with their ground state (10 atoms, 196 k-points, further k-points of its own for the field's response): 44 s on 4 vCPUs (AMD EPYC).", "phonopy, phonon spectrum and thermal properties from given force constants (10 atoms): 4 s on 4 vCPUs (AMD EPYC).", "phonopy, phonon density of states from given force constants (10 atoms): 3 s on 4 vCPUs (AMD EPYC).", "phonopy, phonon dispersion from given force constants (10 atoms): 2 s on 4 vCPUs (AMD EPYC).", "Together these used 2.1 vCPU-hours."]}}